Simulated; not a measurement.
{"defect": "N in place of O", "place": "2.1 Å from the electrode's outer plane at interface 1", "stack": "amorphous Al₂O₃ between TaN(001) electrodes with 4.8 more O per nm²", "series": ["N in place of O, in a stack of amorphous Al₂O₃ between TaN(001) electrodes with 4.8 more O per nm², by its depth", "Impurities in place of O at interface 1, in a stack of amorphous Al₂O₃ between TaN(001) electrodes with 4.8 more O per nm², by the element", "N in place of O at the interface, for amorphous Al₂O₃ between electrodes, by the electrode"], "model": "The clean cell has 327 atoms and an area of 126 Å², with sides of 11.2 and 11.2 Å. It repeats the electrode and the oxide with no vacuum, so it's a shorted capacitor with two interfaces, whose outer planes of metal are 19.5 Å apart. The electrode is 5 atomic planes of stoichiometric rock-salt TaN(001). It has r²SCAN's lattice. The oxide has 6 O atoms beyond its formula for each interface. So thin a glass lies partly in layers along the electrodes. In r²SCAN this glass's bands lie about 0.4 eV higher in its middle than near its faces, which a charged defect feels, and which the given edges average out. The learned potential PET-MAD melted the oxide and cooled it over 19 ps to its bulk's density, with springs that kept the electrode whole and the layers from mixing. r²SCAN took the lowest of 3 such stacks, tried 28 local disturbances on it (none of the last round lowered it by over 0.06 eV), and relaxed its atoms and period. It is one model, and a real interface has many structures. A barrier comes from a straight line through the oxide's inner potentials, extended towards the metal, though in a glass they can bend. ", "method": "Plane-wave PAW DFT, with waves that fade out about a cutoff of 510 eV and end at 561, a shifted 2×2×1 k-mesh and 0.2 eV of Gaussian smearing, extrapolated to none. The meta-GGA r²SCAN relaxed all the atoms. The screened hybrid HSE06, the meta-GGA LAK and the GGA PBEsol are single points on its structures. Each functional's last run had a search for lower electronic states, and a free spin unless a note says otherwise. A hybrid gives the oxide the widest gap of these, and is the least suited to the metal. The learned potential PET-MAD relaxed 14 starts at this site. r²SCAN relaxed 2 of the resulting forms. Before r²SCAN's lowest form was chosen, another learned potential relaxed 64 distortions of the best so far, and r²SCAN relaxed 2 of the new forms that it gave. The lattice is the clean stack's. Every formation energy includes r²SCAN's step to a 4×4×1 mesh, which is −0.00 eV. The oxide's band edges are its bulk's in the same functional, lined up by the potential at its inner atoms. A glass's lie in the tails of its bands. The cell is neutral, so any charge on the defect comes from the electrodes, whose Fermi level sets it. Every value is for this cell's 8.0 × 10¹³ defects per cm², with no correction to a lone defect. Inside the oxide that density favours smaller charges, lowers a positive defect's levels and raises a negative one's. No value has vibrations or temperature.", "known_errors": "Against 10 measured barriers for electrons, in stacks with stoichiometric interfaces, HSE06 was 1.34 eV off on average (42% of their size), mostly too low. That failed our check, as it did no better between like cases than predicting no change. Against 8 measured barriers for electrons, in stacks with oxidised interfaces, HSE06 was 0.80 eV off on average (25% of their size), mostly too low. That failed our check, as it did no better between like cases than predicting no change. A defect's shift of the barrier had the measured sign in 9 of 9 cases in HSE06, as a median over sites, though 7 of those medians were under 0.1 eV. No formation energy or size of a shift was checked. Where this model's barriers differ from a real gate's, a defect inside the oxide can take another charge there, and its energy differs by about its charge times that. In r²SCAN, doubling the cell's area (at one k-point) lowered the formation energies of charged defects inside the oxide by 0.07 to 0.21 eV in HfO₂ (four cases, averaging 3.5% of their mean size) and by 0.4 to 0.5 eV in SiO₂ (three, 23%). It moved two in amorphous Al₂O₃ by −0.1 and +0.7 eV, the second of which had rebuilt the small cell's glass, and two at an interface by up to 0.06 eV. A harder search, from other random starts, agreed within 0.02 eV in 22 of 23 sampled cases, and lowered one O vacancy in a glass by 1.4 eV (23%). Both used only PET-MAD. Further starts from another learned potential lowered 5 of 50 cases by over 0.1 eV, by a median of 0.4 eV (19%) and up to 4.8, and the method says whether this case had those. No search annealed, so a lower form can still be missed, above all in a glass.", "conventions": "A formation energy exchanges atoms with N₂ molecules and O₂ molecules. Edges and peaks count from the Fermi level, and the near atoms' places from the defect, with z rising through the oxide from interface 1 to 2. The barrier runs from the Fermi level to the oxide's conduction edge. The bands' shift fades towards a far electrode because the two are shorted. The barrier's shift follows that of the bands back to the nearer interface, and a positive one raises the electrode's effective work function. A peak is one in the density of Kohn–Sham states on the oxide's atoms near the defect, between −5 and +2.8 eV, and isn't a charge transition level. An orbital of both spins that lay wholly on those atoms would count as two states.", "the_site_in_the_clean_stack_in_r²SCAN": [{"atom": "O190", "bonds_angstrom": ["Al 1.88", "Ta 1.97", "Al 1.98"], "bader_charge": -1.49}], "formation_energy_eV": {"HSE06": 3.18, "LAK": 3.18, "r²SCAN": 3.19, "PBEsol": 3.19}, "shift_of_that_barrier_eV": {"HSE06": 0.05, "LAK": 0.04, "r²SCAN": 0.03, "PBEsol": 0.03}, "agreement_of_the_functionals": {"formation_energy": "the same sign in all, with a spread of 0.01 eV, or 0% of its mean size", "shift_of_the_barrier": "the same sign in all, with a spread of 0.02 eV"}, "relaxed_structure": {"r²SCAN": {"bonds_angstrom": {"N328": {"Ta128": 1.79, "Al217": 1.9, "Al200": 2.08}}, "largest_move_of_a_host_atom_angstrom": {"within 5 Å": 0.28, "beyond": 0.18}, "near_atoms_angstrom": {"N328": [0.0, 0.0, 0.0], "Ta128": [-0.14, -0.1, -1.79], "Al217": [-0.22, 0.08, 1.88], "Al200": [2.03, 0.45, 0.05], "O197": [1.79, 0.34, 1.83], "O254": [-0.07, -1.93, 1.9], "O318": [2.31, -0.12], "O319": [2.31, -1.62, -0.02], "N120": [2.01, 0.28, -1.99], "O143": [-0.57, 1.99, 2.0], "N121": [-0.43, 1.98, -2.09], "O219": [-2.11, -0.32, 2.07], "N127": [-2.18, -0.47, -2.12], "O238": [-2.62, 1.68, -0.15], "Al236": [1.59, -2.25, 1.47], "N108": [0.34, -2.24, -2.19], "Al303": [0.21, 3.06, 0.82]}}}, "other_minima_without_the_electronic_search": {"r²SCAN": [{"eV_higher": 0.7, "bonded_to": "three Al and one Ta"}, {"eV_higher": 1.16, "bonded_to": "two Al and one Ta"}]}, "electrons": {"HSE06": {"those_edges_as_the_layer_of_defects_shifts_them_eV": {"valence": -3.88, "conduction": 1.56}, "peaks_that_it_adds_in_that_gap": [{"state": "filled", "states_on_the_near_atoms": 1.3, "mostly_on": ["N328"]}], "bader_electrons_gained_by_the_electrode": -0.21, "bader_charges": {"N328": -1.71, "Ta128": 2.48, "Al217": 2.58, "Al200": 2.57}, "their_changes_from_the_clean_stack": {"Ta128": 0.03, "Al217": -0.01, "Al200": -0.01}, "spin_on_the_near_atoms_muB": 0.0, "shift_of_the_oxide's_bands_eV_by_distance_from_that_interface": {"5 Å": 0.04, "7 Å": 0.05, "10 Å": 0.05, "13 Å": 0.05, "16 Å": 0.06}}, "LAK": {"those_edges_as_the_layer_of_defects_shifts_them_eV": {"valence": -3.26, "conduction": 1.23}, "peaks_that_it_adds_in_that_gap": [{"eV": -2.74, "state": "filled", "states_on_the_near_atoms": 1.4, "mostly_on": ["N328", "O254"]}], "bader_electrons_gained_by_the_electrode": -0.22, "bader_charges": {"N328": -1.73, "Ta128": 2.53, "Al217": 2.59, "Al200": 2.59}, "their_changes_from_the_clean_stack": {"Ta128": 0.02, "Al217": -0.01, "Al200": -0.01}, "spin_on_the_near_atoms_muB": 0.0, "shift_of_the_oxide's_bands_eV_by_distance_from_that_interface": {"5 Å": 0.03, "7 Å": 0.04, "10 Å": 0.04, "13 Å": 0.04, "16 Å": 0.05}}, "r²SCAN": {"those_edges_as_the_layer_of_defects_shifts_them_eV": {"valence": -3.14, "conduction": 1.24}, "peaks_that_it_adds_in_that_gap": [{"eV": -2.63, "state": "filled", "states_on_the_near_atoms": 1.3, "mostly_on": ["N328", "O254"]}], "bader_electrons_gained_by_the_electrode": -0.21, "bader_charges": {"N328": -1.7, "Ta128": 2.43, "Al217": 2.59, "Al200": 2.58}, "their_changes_from_the_clean_stack": {"Ta128": 0.03, "Al217": -0.01, "Al200": -0.01}, "spin_on_the_near_atoms_muB": 0.0, "shift_of_the_oxide's_bands_eV_by_distance_from_that_interface": {"5 Å": 0.02, "7 Å": 0.04, "10 Å": 0.04, "13 Å": 0.04, "16 Å": 0.04}}, "PBEsol": {"those_edges_as_the_layer_of_defects_shifts_them_eV": {"valence": -2.84, "conduction": 0.78}, "peaks_that_it_adds_in_that_gap": [{"eV": -2.42, "state": "filled", "states_on_the_near_atoms": 1.3, "mostly_on": ["N328", "O254"]}], "bader_electrons_gained_by_the_electrode": -0.19, "bader_charges": {"N328": -1.63, "Ta128": 2.29, "Al217": 2.53, "Al200": 2.52}, "their_changes_from_the_clean_stack": {"Ta128": 0.04, "Al217": -0.01, "Al200": -0.01}, "spin_on_the_near_atoms_muB": 0.0, "shift_of_the_oxide's_bands_eV_by_distance_from_that_interface": {"5 Å": 0.02, "7 Å": 0.03, "10 Å": 0.03, "13 Å": 0.04, "16 Å": 0.04}}}, "run_times": ["search of the defect's forms with the learned potential PET-MAD (327 atoms): 877 s on 16 vCPUs (AMD EPYC).", "relaxation with r²SCAN, 5 runs (327 atoms): 197 to 976 s each on 16 vCPUs (AMD EPYC, Intel Xeon).", "single point with r²SCAN, 4 runs (327 atoms): 277 to 1,119 s each on 32 vCPUs (AMD EPYC, Intel Xeon).", "relaxations with a learned potential, and not DFT (327 atoms): 16 s on one shared H100.", "single point with HSE06, 2 runs (327 atoms): 200 to 248 s each on one H200.", "single point with LAK, 2 runs (327 atoms): 797 to 1,161 s each on 32 vCPUs (AMD EPYC, Intel Xeon).", "single point with PBEsol, 2 runs (327 atoms): 501 to 881 s each on 32 vCPUs (AMD EPYC, Intel Xeon)."]}